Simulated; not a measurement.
{"formula": "CdTe", "space_group": "F-43m", "property": "point defect", "of": {"defect": "W on Cd's site"}, "method": {"name": "HSE06 supercell at one k-point, with the atoms relaxed from where r²SCAN+rVV10 left them after a search in PBEsol, and corrected for its size, with r²SCAN+rVV10's changes of energy in a larger supercell of 128 atoms", "program": "VASP 6.6.1, with our DFT code for the band gap and the permittivities, and pydefect 0.10.1 for the correction", "known_error": "Twelve levels of V to Ni in five semiconductors, none an oxide or halide, lay 0.2 eV too near the valence band on average and up to 0.75; those tests had no larger supercell, no relaxation in the hybrid and no 4d or 5d guest. This method failed a later check on impurities of many sorts, though it would have passed without the cases in Ge. It missed 11 of 52 measured levels, and we allowed at most a fifth. With each missed one put at a band edge, it was off by 17% of the gap on average, and a guess of mid-gap by 24%. That leaves out 54 more, which it hadn't settled or hadn't been run for. Of the 33 in hosts other than Ge it missed 2, and was off by 9%, against that guess's 24%."}, "notes": ["Charges from +4 to −2 were calculated, in a supercell of 54 atoms whose images lie 13.8 Å apart. There, at one mean-value k-point, away from Γ, VASP relaxed 29 defect structures with PBEsol, and then, with r²SCAN+rVV10, the best at each charge that the defect held. A relaxation stops, often at its first step in the second functional, once it is predicted to gain under 4 meV more in the first or 8 meV in the second, and that gain is counted. One that runs out of steps may have up to 50 meV left. The size correction (after Kumagai and Oba) uses a static permittivity of 10.5.", "Where W has a partly filled d or f shell, its levels are less sure, since its starting structures and spins come from semilocal functionals, and a hybrid too can misplace such a shell.", "Each charge's spin was chosen at a k-point that splits degenerate levels, and in PBEsol unless another came close there, so a higher one may be the true one. Only the nearest neighbours are listed, so longer bonds may be left out.", "Spin–orbit coupling is left out, though it is strong in the 5d shell of W, so any level or spin that involves that shell is less sure.", "The remaining notes are on the crystal's structure and ground state.", "Without spin–orbit coupling, a narrow gap in r²SCAN+rVV10 of a compound of Sb, Te, Hg or Tl can be too wide as well as too narrow.", "With spin–orbit coupling a gap in r²SCAN+rVV10 is usually too narrow, so it needn't be nearer the real one than the gap without."], "caution": "Some of these results are doubtful; see the notes after them.", "values": {"host_band_gap_eV": 1.57, "stable_charges": [2, 1, 0], "transition_levels": [{"charges": "+2/+1", "above_valence_band_eV": 0.72, "below_conduction_band_eV": 0.86}, {"charges": "+1/0", "above_valence_band_eV": 1.51, "below_conduction_band_eV": 0.06}], "capture_of_a_carrier": {"charge_before": 2, "captures": "electron", "zero_phonon_line_eV": 0.86, "relaxation_energy_eV": 0.3, "mean_phonon_energy_meV": 15, "huang_rhys_factor": 20.0, "classical_barrier_to_nonradiative_capture_eV": 0.25, "emission_peak_if_radiative_eV": 0.55, "emission_width_at_300_K_eV": 0.3}}, "structure": {"cell": {"a": 6.52}, "sites": [["Cd", "4a", 0, 0, 0], ["Te", "4c", 0.25, 0.25, 0.25]], "relaxed_in": "r²SCAN+rVV10", "starting_structure": "a measured one from the Crystallography Open Database"}, "ground_state": {"method": "r²SCAN+rVV10", "program": "our DFT code", "energy_above_hull_meV_per_atom": 0, "magnetic_order": "none"}, "notes_on_the_results": {"notes": ["VASP then relaxed the perfect cell and seven of the defect's structures in HSE06, on the same lattice but without dispersion forces. The perfect cell's atoms hardly moved. The valence-band top is the perfect cell's highest level, moved by r²SCAN's step from its k-point to the true top, and the gap of 1.6 eV is HSE06's by our DFT code. These values leave out spin–orbit coupling, which narrows the ground state's gap by 0.26 eV.", "With r²SCAN+rVV10, VASP also relaxed the states that are stable or nearly so in a larger supercell, of 128 atoms whose images lie 18.4 Å apart, and corrected them likewise. That changed their energies by −0.01 eV at +2, +0.06 eV at +1 and 0.00 eV at 0. HSE06 wasn't run in that cell, and its energies at those charges are given the same changes.", "As the Fermi level rises through the gap, the defect's charge goes from +2 to +1, then 0. (+2/+1) lies 0.72 eV above the valence-band top and 0.86 eV below the conduction-band bottom. (+1/0) lies 1.51 eV above the valence-band top and 0.06 eV below the conduction-band bottom. No negative state was found to be stable in the gap.", "Counting from the valence-band top, the study from r²SCAN+rVV10's energies, in the same gap, has (+2/+1) at 0.76 eV; (+1/0) at 1.45 eV.", "At a charge of +2, with two unpaired electrons and 88% of the atoms' spin on one W, it has 4 Te at 2.61 Å, where Cd had 4 Te at 2.82 Å. At a charge of +1, with three unpaired electrons and 88% of the atoms' spin on one W, it has 4 Te at 2.67 Å, where Cd had 4 Te at 2.82 Å. At a charge of 0, it has 4 Te at 2.65 Å, where Cd had 4 Te at 2.82 Å.", "The defect's own relaxation in HSE06 gained 0.03 eV at +4, 0.01 eV at +3, 0.01 eV at +2, 0.01 eV at +1, 0.00 eV at 0, 0.01 eV at −1 and 0.01 eV at −2.", "At a charge of +2 the defect can capture an electron from the conduction-band bottom, which frees 0.86 eV. The atoms then move, by 4.6 amu^½ Å in mass-weighted distance, and give 0.30 eV to phonons, so the emission peaks at 0.55 eV. Of that relaxation, 0.04 eV is the correction for the cell's size, mostly for the ions' polarisation beyond it. The motion and its forces are only those within the cell. By the forces that set off that motion, the phonons' mean energy is 15 meV, and so the Huang–Rhys factor is 20. That makes the band 0.16 eV wide at half its height in the cold, and 0.30 eV at 300 K. The two states' parabolas cross 0.25 eV up, which is the classical barrier to capture without light. Any error in HSE06's gap passes into these energies. Stiff modes rule the phonons' mean energy, so the Huang–Rhys factor is a lower bound. This isn't the light of a transition within W's own d or f shells, which wasn't calculated. In our one test, HSE06 put the emission of C in GaN 0.6 eV too low.", "In r²SCAN another spin lay about as low at a charge of 0. The hybrid may not have been run with that spin, so such a charge may be more stable than it seems here.", "The functionals r²SCAN+rVV10, HSE06 and DD-RSH-CAM agree that this defect can turn positive (a donor level), and that it is stable at a charge of +2, +1 and 0. A level counts here however deep it is, and needn't dope the crystal. Of the levels that can be compared, (+2/+1) differs most: r²SCAN+rVV10, HSE06 and DD-RSH-CAM put it 48%, 46% and 40% of the way up their gaps, and differ by 8% of the gap. These results aren't independent: each hybrid starts from r²SCAN+rVV10's structures and spins and tries no other charge, and r²SCAN+rVV10 takes HSE06's band edges."]}, "run_times": {"this_property": ["Our DFT code, r²SCAN single point, 2 runs (2 atoms): 2 s (5×5×5 k-mesh) and 3 s (8×8×8 k-mesh) on 4 vCPUs (Intel Xeon 6975P-C).", "Our DFT code, r²SCAN single point with band energies, 3 runs (2 atoms): from 3 s (7×7×7 k-mesh, bands at 4 k-points) to 5 s (5×5×5 k-mesh, bands at 2 k-points) on 4 vCPUs, summing to 12 s.", "Our DFT code, HSE06 single point (2 atoms, 6×6×6 k-mesh): 4 s on 16 vCPUs (AMD EPYC).", "Our DFT code, r²SCAN DFPT Γ-point phonons, permittivity and Born charges with their ground state (2 atoms, 7×7×7 k-mesh, 10×10×10 k-mesh for the density and further k-points of its own for the field's response): 36 s on 4 vCPUs (AMD EPYC).", "pydefect, finite-size charge corrections, 41 runs: 2 to 3 s each on 4 vCPUs, summing to 88 s.", "Its runs, timed or not, include those on the perfect crystal, and the semilocal search for the defect's structures."]}}